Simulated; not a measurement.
{"formula": "BaSrPdZn", "space_group": "R3m", "property": "orbital make-up of the electronic states", "method": {"name": "r²SCAN+rVV10, with Löwdin's projections of the states", "program": "our DFT code", "known_error": "In our tests on 61 crystals, our DFT code and VASP agreed within 0.05 eV on a centre and 1 point on a share nine times in ten, but another choice of orbitals often changes a share by 10 to 60% of itself, and typically moves a centre by 0.1 eV, or by 0.3 for an early metal's d and 0.7 for a metal's p."}, "notes": ["Our DFT code projects the states on free atoms' orbitals, made orthogonal by Löwdin's method, and our own script averages over energy, so counts and shares are approximate.", "A shell's centre is the mean energy of the middle 80% of its filled states, over all its element's atoms, and its marks are the means around their 10% and 90% points. Its count includes its share of the bonds, so a formally empty shell has one too.", "In our tests against measurement (in arXiv:1505.05245 and arXiv:2007.11150), r²SCAN put the d states of Zn and Cd 1.6 to 3.2 eV too high.", "Energies are from the Fermi level, and states are counted down to −12 eV, or −17 for Ba 5p and Zn 3d. A shell may have gaps between its marks, so its centre is a mean and needn't be a level. Weight in a distant band can pull a mark far out, and the centre too.", "Densities of states are of both spins, and are converged to about 5%, except beside narrow peaks and in dips. Those at the Fermi level are averaged over about 0.1 eV, so beside a steep edge they take in its tail.", "The rest of the states lies in shells that aren't named, such as most elements' outer s, or in no orbital, as between the atoms. Most metals' empty p shells aren't projected on, so their neighbours' counts and shares take in part of that weight.", "The empty d shells of Ba and Sr are projected on for the shares, and not for the counts.", "The d shells of Ba and Sr are wide enough to take in part of the neighbours' states, so their weight at the Fermi level can be too high.", "These states are calculated without spin–orbit coupling, which would split Ba 5p."], "structure": {"cell": {"a": 4.461, "c": 24.303}, "sites": [["Ba", "3a", 0, 0, 0], ["Sr", "3a", 0, 0, 0.1708], ["Pd", "3a", 0, 0, 0.4221], ["Zn", "3a", 0, 0, 0.7564]], "relaxed_in": "r²SCAN+rVV10", "starting_structure": "a calculated one from the Alexandria database"}, "values": {"filled_shells": {"Ba 5p": {"electrons_per_atom": 6.0, "centre_eV": -14.36, "lower_mark_eV": -14.5, "upper_mark_eV": -14.2}, "Pd 4d": {"electrons_per_atom": 9.7, "centre_eV": -3.11, "lower_mark_eV": -3.9, "upper_mark_eV": -2.6}, "Zn 3d": {"electrons_per_atom": 10.0, "centre_eV": -7.52, "lower_mark_eV": -7.6, "upper_mark_eV": -7.5}}, "states_at_the_fermi_level_per_eV_per_atom": 0.52, "mean_states_per_eV_per_atom_in_ranges_from_the_fermi_level": {"−1.5 to 0 eV": 0.45, "−0.3 to 0 eV": 0.43, "0 to 0.3 eV": 1.02, "0 to 1.5 eV": 1.1}, "shares_at_the_fermi_level_percent": {"Ba 5d": 31, "Sr 4d": 26, "Pd 4d": 5, "the rest": 38}, "states_at_the_fermi_level_per_eV_per_atom_of_its_element": {"Ba 5d": 0.64, "Sr 4d": 0.55, "Pd 4d": 0.1, "Zn 3d": 0.005}}, "ground_state": {"method": "r²SCAN+rVV10", "program": "our DFT code", "energy_above_hull_meV_per_atom": 0, "magnetic_order": "none"}, "notes_on_the_results": {"notes": ["Within 1.5 eV of the Fermi level the density of states, per eV and atom and averaged over about 0.1 eV, is highest (1.76) at +1.40 eV. Within 1.5 eV of the Fermi level it is lowest (0.13) at −1.00 eV."]}, "run_times": {"this_property": ["Our DFT code, r²SCAN+rVV10 single point with density of states, 2 runs (4 atoms, 9×9×9 k-mesh, 17×17×17 k-mesh for the density of states): 29 s each on 16 vCPUs (AMD EPYC).", "Of these, the runs added for the analysis of the shells (methods run: r²SCAN+rVV10) used 7.7 vCPU-minutes.", "Of these, the runs added for the analysis of the Fermi level (methods run: r²SCAN+rVV10) used 7.7 vCPU-minutes.", "A calculation may also rest on runs that weren't added for it."]}}